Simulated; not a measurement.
{"title": "Dissociative adsorption, on Pt(111), with a quarter layer of O in fcc hollows (2×2): Pt(MeCp)Me₃ dissociates at its bond to Me", "sort": "dissociative adsorption", "process": "Steps of this sort occur in chemical vapour and atomic layer deposition. These molecules and this surface are one of many combinations that were calculated for comparison, and need not be a working process.", "equation": "Pt(MeCp)Me₃ → Pt(MeCp)Me₂* + Me*", "notation": "A star marks what is bound to the surface. MeCp is methylcyclopentadienyl and Me is methyl.", "surface": "Pt(111), with a quarter layer of O in fcc hollows (2×2)", "molecules": ["Pt(MeCp)Me₃, trimethyl(methylcyclopentadienyl)platinum"], "series": [{"series": "on several surfaces: Pt(MeCp)Me₃ dissociates at its bond to Me", "what_changes": "the surface", "here": "Pt(111), with a quarter layer of O in fcc hollows (2×2)"}], "method": {"slab": "The slab was cut from the bulk crystal, with 4 atomic layers. The lowest 2 are held at the bulk's places. The cell has r²SCAN+rVV10's own lattice constants. For this record DFT relaxed all but the 32 held atoms of the slab's 68 (Pt₆₄O₄), in a periodic cell of 11.10 by 11.10 Å at 120° (1.07 nm²) that is 27.5 Å high.", "dft": "Plane-wave PAW DFT in our DFT code, with a cutoff of 570 eV (around which the plane waves fade out), a 3×3 mesh of k-points centred on Γ, Gaussian smearing of 0.2 eV and a dipole correction. Each gas is one molecule in a box, at the same cutoff. Structures were converged on r²SCAN+rVV10's own forces, to 0.03 eV/Å unless a doubt says otherwise, by our optimiser, in which a learned potential only chooses the next point. Each energy is then a single point with a search for lower electronic states, magnetic ones included. The values in rev-vdW-DF2 and RPBE are such single points on r²SCAN+rVV10's structures, and not those methods' own minima or saddles. RPBE has no dispersion term, so can put a state that dispersion binds, as it does a large adsorbed molecule, far too high.", "search": "Paths were searched with the potential PET-MAD (PET-MAD-S 1.6, learned from r²SCAN without spin), with D3(BJ) added. From 18 choices of reacting atoms it relaxed 224 poses with the bonds half made, tried to climb from 34 of them to saddles, and drove the bonds from 20 other starts, and found 19 paths, repeats included. The choices were of these sorts: with the molecule's Pt brought to an O atom bonded to three Pt, and its C to a Pt atom bonded to nine Pt; with the molecule's Pt brought to an O atom bonded to three Pt, and its C to a Pt atom bonded to one O and nine Pt; over one Pt atom; with the molecule's Pt brought to a Pt atom bonded to one O and nine Pt, and its C to a Pt atom bonded to nine Pt; with the molecule's Pt brought to a Pt atom bonded to nine Pt, and its C to a Pt atom bonded to one O and nine Pt; with the molecule's Pt brought to a Pt atom bonded to one O and nine Pt, and its C to a Pt atom bonded to one O and nine Pt; with only the ligand brought to a Pt atom bonded to nine Pt. A second learned potential made 184 further searches for saddles and relaxed 200 poses of the adsorbed gas. 10 of the lowest paths were then tried in DFT. The record gives one that runs downhill from the gas if there is one, and otherwise the lowest, preferring those without side reactions. Each saddle has a negative curvature in DFT, and was followed down on both sides. A lower path, or another reaction altogether, may exist. Any barrier between the gas and the path's start wasn't searched for in DFT.", "zero_point_terms": "They are harmonic, from the vibrations of 10 atoms at and around the reacting bonds, with all the others held. Each is for r²SCAN+rVV10's own states, and needn't suit a method whose value is between others. None is given for a value whose free molecule isn't wholly among those atoms.", "warnings": "The optimiser's points go through the program's interface for dynamics, which can warn of a trajectory's energy whenever the search jumps to an unrelated structure. A real change of electronic state at a given structure shows against its single point, and is then listed as a doubt."}, "known_errors": ["This sort of step missed our check against measurements. Against 10 barriers from the gas to the dissociation of H₂, CH₄ and NH₃ on elemental metals, derived from experiments, r²SCAN+rVV10 was off by 0.34 eV on average (55% of their mean size), and too low in 9. Of 24 differences over 0.3 eV between those cases, r²SCAN+rVV10 had the right sign in 24, and was off by 0.26 eV (35%) on average. Most of the references are for a rigid face, where ours relaxes. That of H₂ on Ru is on the way in from the gas, where ours is a later saddle. No precursor was checked.", "In 97 random steps of this kind, searched with one potential, a second search with twice the tries found a path more than 0.1 eV lower, or one with no barrier, in 16, where barriers averaged 0.9 eV. Three slower ones hadn't ended, and neither search can find a mechanism that wasn't among its routes.", "On our structures, mostly of non-metals, VASP's single points repeated 133 of r²SCAN+rVV10's barriers to 0.008 eV on average (1% of their mean size), and 159 reaction energies to 0.012 eV (1%). A finer k-mesh moved such values by under 0.01 eV on average (under 1%), and by 0.17 eV at most.", "Energies are electronic ones, extrapolated to no smearing, with no zero-point, thermal or entropy terms and no spin–orbit coupling. They hold for this slab and coverage, and the slab's size wasn't varied for this case."], "doubts": ["Some of these results are doubtful; see the notes after them."], "reacting_bonds": {"site_and_mechanism": "with the molecule's Pt brought to an O atom bonded to three Pt, and its C to a Pt atom bonded to nine Pt", "bonds_to_break": ["Pt69–C83"], "pairs_that_the_search_drew_together": ["Pt69–O67", "C83–Pt62"]}, "outcome": "Two saddles were found on the path.", "values": [{"quantity": "barrier", "definition": "The energy of saddle 2 less that of the adsorbed complex. It's the path's largest rise from a minimum to a later saddle. The path itself starts 0.04 eV above the latter, and no barrier between those two was calculated. In rev-vdW-DF2 and RPBE, another of the path's saddles or minima gives a larger value, which is the one given.", "eV": {"r²SCAN+rVV10": 0.31, "rev-vdW-DF2": 0.28, "RPBE": 0.5}, "agreement": "The slab's 2 methods with dispersion span 0.03 eV, or 10% of r²SCAN+rVV10's value.", "zero_point_term_to_add_eV": {"r²SCAN+rVV10": -0.04}}, {"quantity": "saddle's energy from the gas", "definition": "The energy of saddle 2 less that of the reactants apart. It's negative where the saddle lies below the gas's level.", "eV": {"r²SCAN+rVV10": -0.9, "rev-vdW-DF2": -0.62, "RPBE": 1.0}, "agreement": "The slab's 2 methods with dispersion agree on the sign, and span 0.28 eV, or 31% of r²SCAN+rVV10's value. RPBE, without dispersion, has the opposite sign to r²SCAN+rVV10."}, {"quantity": "reverse barrier", "definition": "The energy of saddle 2 less that of the path's end. It's the largest such rise on the way back from the path's end.", "eV": {"r²SCAN+rVV10": 0.84, "rev-vdW-DF2": 0.72, "RPBE": 0.36}, "agreement": "The slab's 2 methods with dispersion span 0.12 eV, or 14% of r²SCAN+rVV10's value.", "zero_point_term_to_add_eV": {"r²SCAN+rVV10": -0.04}}, {"quantity": "largest rise", "definition": "Each method's own largest rise from one state to a later one, between the reactants and the products, among the states that it calculated. In r²SCAN+rVV10 it's from the adsorbed complex to saddle 2.", "eV": {"r²SCAN+rVV10": 0.31, "rev-vdW-DF2": 0.28, "RPBE": 1.35}, "agreement": "The slab's 2 methods with dispersion span 0.03 eV, or 10% of r²SCAN+rVV10's value.", "zero_point_term_to_add_eV": {"r²SCAN+rVV10": -0.04}}, {"quantity": "adsorption energy", "definition": "The energy of the adsorbed complex less that of the reactants apart. It's negative where the gas binds, before it reacts. In that state a ligand has slipped on its centre (Pt69–C71, Pt69–C73 and Pt69–C74 parted). Only places near the reacting sites were searched.", "eV": {"r²SCAN+rVV10": -1.22, "rev-vdW-DF2": -0.79, "RPBE": 1.35}, "agreement": "The slab's 2 methods with dispersion agree on the sign, and span 0.43 eV, or 35% of r²SCAN+rVV10's value. RPBE, without dispersion, has the opposite sign to r²SCAN+rVV10."}, {"quantity": "reaction energy", "definition": "The energy of the path's end less that of the reactants apart. It's negative where the step releases energy. The product is the minimum in which this path ends, and may not be the lowest.", "eV": {"r²SCAN+rVV10": -1.74, "rev-vdW-DF2": -1.35, "RPBE": 0.64}, "agreement": "The slab's 2 methods with dispersion agree on the sign, and span 0.39 eV, or 22% of r²SCAN+rVV10's value. RPBE, without dispersion, has the opposite sign to r²SCAN+rVV10."}, {"quantity": "reaction energy to the lowest product found", "definition": "The same equation's energy, to the lowest product of a separate search over sites and conformers, which a learned potential proposed and DFT relaxed. No path to that product was calculated. This case's series take this value. Its route or site, before it relaxed: with the molecule's Pt brought to a Pt atom bonded to one O and nine Pt, and its C to a Pt atom bonded to nine Pt. In it Pt69 is bonded to C91, C83, C70, C75, Pt52, Pt51 and Pt63; C87 is bonded to H90, H88, H89 and Pt64. It's the lower of the two in r²SCAN+rVV10, but in RPBE the product of the plain reaction energy lies lower.", "eV": {"r²SCAN+rVV10": -2.36, "rev-vdW-DF2": -1.82, "RPBE": 0.71}, "agreement": "The slab's 2 methods with dispersion agree on the sign, and span 0.54 eV, or 23% of r²SCAN+rVV10's value. RPBE, without dispersion, has the opposite sign to r²SCAN+rVV10."}], "notes": ["The first search's path had its top at -0.90 eV from the reactants apart in r²SCAN+rVV10, and a saddle at which none of the step's bonds was clearly changing. So the search was repeated from another seed. That gave a path whose saddles and end reach -1.01 eV, and whose last energy, with any further reactions, is -1.06 eV. It was less sound or not clearly better, so this record gives the first. The first's last energy is -1.75 eV.", "No rate is given, since the barrier or the vibrations that were calculated don't support one."], "states": {"about": "All of these are r²SCAN+rVV10's, unless a key names another method. An atom's number is its place in the cell, and a bonded neighbour is any atom within about 1.3 times the sum of the covalent radii, which at a saddle can be a mere contact. Energies count from the surface before the step, with any arriving gas far away. An imaginary wavenumber is from DFT's curvature along a direction that the optimiser's model gave, so its size is a lower limit. Stiff vibrations are the harmonic ones above 1300 cm⁻¹, of the atoms around the reacting bonds alone. Where a molecule has no bound empty level, its LUMO is a state of its box. A d band's centre is taken from 10 eV below the Fermi level to 5 eV above. The dipole is the whole cell's, and is positive where its positive end is on top.", "in_order": [{"state": "the surface before the step", "is": "a minimum", "bonded_neighbours_Å": {"Pt62": "9 Pt at 2.75 to 2.78", "O67": "Pt60 2.01, Pt57 2.01, Pt61 2.01"}, "bader_charges_e": {"Pt62": -0.06, "O67": -0.74}, "work_function_eV": 5.89, "d_band_centres_from_the_fermi_level_eV": {"Pt62": -2.5}, "dipole_e_Å": -0.05}, {"state": "the arriving gas", "is": "a molecule of PtC₉H₁₆", "lengths_Å": {"Pt69–C83": 2.06}, "stiff_vibrations_per_cm": [1455, 1467, 3013, 3096, 3114], "bonded_neighbours_Å": {"Pt69": "8 C at 2.06 to 2.35", "C83": "H85 1.09, H86 1.09, H84 1.09, Pt69 2.06"}, "bader_charges_e": {"Pt69": 0.55, "C83": -0.07}, "homo_lumo_gap_eV": {"r²SCAN+rVV10": 4.37}}, {"state": "the adsorbed complex", "is": "a minimum off the path, the lowest that was found with the gas whole, which may lie at another site", "energy_eV": -1.22, "lengths_Å": {"Pt69–C83": 2.03, "C73–Pt64": 2.13, "Pt69–O67": 2.18}, "stiff_vibrations_per_cm": [1420, 1441, 2971, 3080, 3125], "bonded_neighbours_Å": {"Pt64": "C73 2.13, 9 Pt at 2.73 to 2.96", "O67": "Pt61 2.06, Pt60 2.09, Pt57 2.09, Pt69 2.18", "Pt69": "C83 2.03, C87 2.04, C91 2.04, C70 2.33, O67 2.18", "C73": "H80 1.11, C74 1.48, C71 1.50, Pt64 2.13", "C83": "H86 1.09, H85 1.09, H84 1.10, Pt69 2.03"}, "bader_charges_e": {"Pt64": 0.07, "O67": -0.87, "Pt69": 0.65, "C73": -0.1, "C83": -0.06, "sum over the atoms from the gas": 0.55}, "work_function_eV": 4.26, "dipole_e_Å": 0.92, "other_bonds_since_the_reactants": "Pt64–C73 formed, and Pt69–C71, Pt69–C73 and Pt69–C74 parted"}, {"state": "the path's start", "is": "a minimum", "energy_eV": -1.18, "lengths_Å": {"Pt69–C83": 2.05, "Pt69–O67": 3.67, "C83–Pt62": 2.78}, "stiff_vibrations_per_cm": [1425, 2455, 3068, 3148], "bonded_neighbours_Å": {"Pt62": "H84 1.92, 9 Pt at 2.78 to 2.79", "O67": "Pt60 2.01, Pt61 2.02, Pt57 2.02", "Pt69": "8 C at 2.05 to 2.38", "C83": "H85 1.09, H86 1.09, H84 1.14, Pt69 2.05"}, "bader_charges_e": {"Pt62": -0.02, "O67": -0.77, "Pt69": 0.57, "C83": -0.12, "sum over the atoms from the gas": 0.27}, "work_function_eV": 4.61, "dipole_e_Å": 0.7, "other_bonds_since_the_reactants": "Pt62–H84 formed"}, {"state": "saddle 1", "is": "a saddle", "energy_eV": -1.0, "lengths_Å": {"Pt69–C83": 2.26, "Pt69–O67": 3.44, "C83–Pt62": 2.23}, "imaginary_wavenumber_per_cm": 362, "stiff_vibrations_per_cm": [1400, 2734, 3143, 3243], "bonded_neighbours_Å": {"Pt62": "C83 2.23, 9 Pt at 2.79 to 2.85", "O67": "Pt60 2.02, Pt61 2.03, Pt57 2.04", "Pt69": "8 C at 2.07 to 2.41", "C83": "H85 1.08, H86 1.08, H84 1.12, Pt62 2.23, Pt69 2.26"}, "bader_charges_e": {"Pt62": 0.04, "O67": -0.79, "Pt69": 0.56, "C83": -0.28, "sum over the atoms from the gas": 0.47}, "work_function_eV": 3.95, "dipole_e_Å": 1.09}, {"state": "intermediate 1", "is": "a minimum", "energy_eV": -1.06, "lengths_Å": {"Pt69–C83": 2.51, "Pt69–O67": 3.28, "C83–Pt62": 2.08}, "other_bonds_since_the_reactants": "Pt69–H84 formed"}, {"state": "saddle 2", "is": "a saddle", "energy_eV": -0.9, "lengths_Å": {"Pt69–C83": 3.19, "Pt69–O67": 2.92, "C83–Pt62": 2.04}, "imaginary_wavenumber_per_cm": 21, "stiff_vibrations_per_cm": [1350, 1407, 2646, 3041, 3117], "bonded_neighbours_Å": {"Pt62": "C83 2.04, 9 Pt at 2.78 to 2.87", "O67": "Pt60 2.02, Pt57 2.03, Pt61 2.03", "Pt69": "C87 2.05, C91 2.05, C75 2.11, C70 2.29, C74 2.30, C73 2.43, C71 2.44", "C83": "H85 1.09, H86 1.09, H84 1.12, Pt62 2.04"}, "bader_charges_e": {"Pt62": 0.08, "O67": -0.8, "Pt69": 0.54, "C83": -0.1, "sum over the atoms from the gas": 0.49}, "work_function_eV": 3.74, "dipole_e_Å": 1.22}, {"state": "the path's end", "is": "a minimum", "energy_eV": -1.74, "lengths_Å": {"Pt69–C83": 3.98, "Pt69–O67": 2.09, "C83–Pt62": 2.06}, "stiff_vibrations_per_cm": [1432, 1435, 3006, 3110, 3117], "bonded_neighbours_Å": {"Pt62": "C83 2.06, 9 Pt at 2.78 to 2.87", "O67": "Pt60 2.08, Pt69 2.09, Pt61 2.12, Pt57 2.13", "Pt69": "C91 2.06, C87 2.06, C75 2.12, C74 2.29, C70 2.29, C73 2.42, C71 2.46, O67 2.09", "C83": "H86 1.09, H85 1.09, H84 1.09, Pt62 2.06"}, "bader_charges_e": {"Pt62": 0.07, "O67": -0.86, "Pt69": 0.7, "C83": -0.09, "sum over the atoms from the gas": 0.61}, "work_function_eV": 3.9, "dipole_e_Å": 1.13}]}, "structures": {"about": "Positions in Å of the reacting groups and the atoms that hold them, with the vacuum along +z. The slab is periodic in its plane, so two bonded atoms may be printed a cell apart. The minima and saddles are r²SCAN+rVV10's.", "the path's start": "Pt57 5.49 6.43 12.83; Pt60 6.94 3.94 12.86; Pt61 8.39 6.43 12.83; Pt62 6.94 8.82 12.79; O67 6.94 5.61 13.98; Pt69 6.88 7.61 17.06; C70 5.09 7.32 18.50; C71 4.56 7.14 17.20; C72 3.49 7.94 16.54; C73 5.22 6.01 16.61; C74 6.14 5.49 17.56; C75 6.08 6.30 18.73; H76 4.79 8.09 19.19; H77 3.34 8.90 17.05; H78 2.54 7.39 16.55; H79 3.73 8.15 15.50; H80 5.04 5.61 15.63; H81 6.80 4.65 17.41; H82 6.64 6.15 19.64; C83 6.85 9.02 15.57; H84 6.93 8.33 14.65; H85 7.69 9.71 15.58; H86 5.89 9.55 15.55; C87 8.77 7.09 16.40; H88 9.42 6.88 17.25; H89 9.21 7.89 15.80; H90 8.67 6.19 15.78; C91 7.88 9.08 18.12; H92 8.14 8.68 19.10; H93 8.79 9.39 17.60; H94 7.22 9.95 18.23", "saddle 1": "Pt57 5.50 6.43 12.81; Pt60 6.94 3.94 12.86; Pt61 8.38 6.43 12.82; Pt62 6.94 8.83 12.87; O67 6.94 5.61 13.99; Pt69 6.87 7.53 16.84; C70 5.11 7.38 18.33; C71 4.49 7.18 17.08; C72 3.41 8.00 16.48; C73 5.08 6.01 16.48; C74 6.04 5.48 17.37; C75 6.12 6.35 18.51; H76 4.90 8.18 19.02; H77 3.30 8.96 16.98; H78 2.46 7.46 16.53; H79 3.59 8.18 15.41; H80 4.82 5.61 15.51; H81 6.66 4.61 17.19; H82 6.71 6.19 19.40; C83 6.89 8.96 15.09; H84 7.00 7.88 14.80; H85 7.77 9.56 15.29; H86 5.93 9.42 15.26; C87 8.79 6.91 16.37; H88 9.38 6.81 17.28; H89 9.26 7.63 15.70; H90 8.71 5.95 15.86; C91 7.85 9.09 17.79; H92 8.07 8.78 18.81; H93 8.78 9.33 17.28; H94 7.19 9.96 17.79", "saddle 2": "Pt57 5.49 6.43 12.81; Pt60 6.94 3.93 12.84; Pt61 8.38 6.43 12.80; Pt62 6.94 8.79 12.92; O67 6.93 5.61 13.98; Pt69 7.03 6.13 16.84; C70 5.20 5.96 18.20; C71 4.60 5.98 16.94; C72 3.64 6.97 16.40; C73 5.09 4.81 16.21; C74 5.96 4.09 17.01; C75 6.12 4.84 18.25; H76 5.05 6.68 18.99; H77 3.48 7.79 17.09; H78 2.68 6.48 16.19; H79 3.98 7.37 15.44; H80 4.82 4.57 15.18; H81 6.49 3.19 16.74; H82 6.67 4.51 19.12; C83 6.96 8.71 14.96; H84 7.03 7.62 15.23; H85 7.83 9.23 15.36; H86 6.03 9.11 15.38; C87 8.89 5.56 16.19; H88 9.60 5.46 17.02; H89 9.25 6.33 15.50; H90 8.79 4.61 15.66; C91 8.05 7.58 17.87; H92 8.35 7.20 18.85; H93 8.94 7.89 17.32; H94 7.38 8.43 18.00", "the path's end": "Pt57 5.51 6.44 12.82; Pt60 6.94 3.96 12.77; Pt61 8.39 6.44 12.84; Pt62 6.93 8.82 12.91; O67 6.94 5.54 14.12; Pt69 6.69 5.08 16.14; C70 5.39 5.89 17.84; C71 4.49 5.97 16.77; C72 3.81 7.19 16.26; C73 4.32 4.62 16.26; C74 5.07 3.73 17.03; C75 5.82 4.52 17.99; H76 5.74 6.73 18.43; H77 4.05 8.06 16.87; H78 2.72 7.04 16.25; H79 4.09 7.40 15.22; H80 3.71 4.36 15.40; H81 5.14 2.67 16.88; H82 6.43 4.12 18.79; C83 6.88 8.87 14.97; H84 6.59 7.88 15.32; H85 7.88 9.12 15.33; H86 6.16 9.62 15.29; C87 8.08 3.57 15.89; H88 8.51 3.31 16.86; H89 8.86 3.91 15.21; H90 7.57 2.71 15.45; C91 8.38 6.19 16.52; H92 9.09 5.63 17.12; H93 8.83 6.45 15.55; H94 8.08 7.10 17.04"}, "notes_on_the_results": {"doubts": ["The program warned of the electronic state or energy of the lowest product (unconfirmed nonmagnetic state).", "Another proposed path, which might be lower, came to nothing in DFT. The path has a hump, at which no saddle was found.", "At saddle 2 none of the step's own bonds is clearly forming or breaking: each is either well beyond a bond's length or little changed by the unstable mode, in which H90 moves most. So it's either a very loose saddle or that of another motion on the way, such as a group's turning. Values that rest on it are this path's, and a better path may lie lower.", "The program warned of the electronic state or energy of the path's start (unconfirmed nonmagnetic state).", "The program warned of the electronic state or energy of saddle 1 (unconfirmed nonmagnetic state).", "The program warned of the electronic state or energy of intermediate 1 (unconfirmed nonmagnetic state).", "The program warned of the electronic state or energy of the path's end (unconfirmed nonmagnetic state).", "The program warned of the electronic state or energy of the adsorbed complex (unconfirmed nonmagnetic state)."]}, "run_times": ["search for the step's paths with the learned potential PET-MAD and D3(BJ), 2 runs (94 atoms): 3,662 to 5,111 s each on 16 vCPUs (AMD EPYC).", "first guesses at the step's saddles with the learned potential PET-MAD and D3(BJ), 2 runs (94 atoms): 392 to 556 s each on 16 vCPUs (AMD EPYC).", "searches for saddles and their ends with a learned potential, and not DFT, 6 runs (94 atoms): 10 to 332 s each on one shared H100.", "turning groups about their bonds, with no energies, 2 runs: 2 to 3 s each on 4 vCPUs (AMD EPYC).", "relaxations with a learned potential, and not DFT, 3 runs (94 atoms): 18 to 59 s each on one shared H100.", "checks of the proposed structures with the learned potential PET-MAD and D3(BJ), 3 runs (94 atoms): 19 to 305 s each on 8 vCPUs (AMD EPYC, Intel Xeon).", "r²SCAN+rVV10 relaxation in our DFT code, with the learned potential PET-MAD choosing the steps, 13 runs (68 to 94 atoms): 199 to 1,596 s each on 16 vCPUs (AMD EPYC, Intel Xeon).", "r²SCAN+rVV10 single point in our DFT code, with a search for lower electronic states, 21 runs (68 to 94 atoms): 2,011 to 8,075 s each on 16 vCPUs (AMD EPYC, AMD EPYC 9755, Intel Xeon, Intel Xeon 6975P-C, Intel Xeon Platinum 8488C).", "r²SCAN+rVV10 relaxation of a molecule in our DFT code, with the learned potential PET-MAD choosing the steps (26 atoms): 58 s on 8 vCPUs (AMD EPYC).", "r²SCAN+rVV10 single point of a molecule in our DFT code, with a search for lower electronic states (26 atoms): 50 s on 8 vCPUs (AMD EPYC).", "r²SCAN+rVV10 search for saddles and their ends in our DFT code, with the learned potential PET-MAD choosing the steps, 4 runs (94 atoms): 9,101 to 41,146 s each on 16 vCPUs (AMD EPYC, Intel Xeon).", "search for the lowest product with the learned potential PET-MAD and D3(BJ) (94 atoms): 684 s on 16 vCPUs (AMD EPYC).", "rev-vdW-DF2 single point in our DFT code, with a search for lower electronic states, 2 runs (68 to 94 atoms): 607 to 963 s each on 16 vCPUs (AMD EPYC, Intel Xeon).", "RPBE single point in our DFT code, with a search for lower electronic states, 2 runs (68 to 94 atoms): 507 to 1,749 s each on 16 vCPUs (AMD EPYC, Intel Xeon).", "rev-vdW-DF2 single point of a molecule in our DFT code, with a search for lower electronic states (26 atoms): 46 s on 8 vCPUs (AMD EPYC).", "RPBE single point of a molecule in our DFT code, with a search for lower electronic states (26 atoms): 22 s on 8 vCPUs (AMD EPYC).", "rev-vdW-DF2 single points on 5 structures in our DFT code, with a search for lower electronic states (94 atoms): 2,906 s on 16 vCPUs (AMD EPYC).", "RPBE single points on 5 structures in our DFT code, with a search for lower electronic states (94 atoms): 4,530 s on 16 vCPUs (Intel Xeon).", "r²SCAN+rVV10 force constants by finite differences in our DFT code, 11 runs (68 to 94 atoms): 472 to 6,018 s each on 16 vCPUs (AMD EPYC, Intel Xeon, Intel Xeon 6975P-C).", "r²SCAN+rVV10 force constants by finite differences in our DFT code (26 atoms): 620 s on 8 vCPUs (AMD EPYC 9755).", "rev-vdW-DF2 single points on 4 structures in our DFT code, with a search for lower electronic states (94 atoms): 3,263 s on 16 vCPUs (Intel Xeon).", "RPBE single points on 4 structures in our DFT code, with a search for lower electronic states (94 atoms): 2,613 s on 16 vCPUs (Intel Xeon)."]}